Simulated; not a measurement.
{"formula": "CdBiSb", "space_group": "C2", "property": "Bader charges", "method": {"name": "r²SCAN+rVV10, with Bader's analysis of the density", "program": "our DFT code", "known_error": "In our tests on over 100 crystals, our DFT code's and VASP's mean charges of an element differed by 0.01 e in the median, and by about 0.3 e at most, in perchlorates, where our DFT code's match a calculation with all the electrons."}, "notes": ["A Bader charge is not an oxidation state: in a salt it's usually smaller, and in an alloy it also counts how the atoms share the space.", "Our own script averages the atoms' charges, and gives any maximum of the density on a bond between two like atoms of a non-metal or metalloid to those atoms.", "Electrons between the atoms, as in an electride, count as an atom's unless the density has a maximum there.", "The values leave out spin–orbit coupling."], "structure": {"cell": {"a": 4.702, "b": 12.471, "c": 6.32, "beta": 95.57}, "sites": [["Cd", "4c", 0.0053, 0, 0.2537], ["Bi", "4c", 0.0666, 0.6664, 0.7427], ["Sb", "4c", 0.0476, 0.354, 0.2318]], "relaxed_in": "r²SCAN+rVV10", "starting_structure": "a calculated one from the Alexandria database"}, "values": {"mean_charges_e": {"Cd": 0.17, "Bi": 0.01, "Sb": -0.18}, "mean_basin_volumes_Å3": {"Cd": 25.2, "Bi": 34.1, "Sb": 32.9}}, "ground_state": {"method": "r²SCAN+rVV10", "program": "our DFT code", "energy_above_hull_meV_per_atom": 103, "magnetic_order": "none"}, "notes_on_the_results": {"notes": ["The remaining notes are on the crystal's structure and ground state.", "Spin–orbit coupling takes the ground state's density of states at the Fermi level from 0.10 to 0.13 per eV per atom."]}, "run_times": {"this_property": ["Our DFT code, r²SCAN+rVV10 single point with Bader charges (6 atoms, 480 k-points): 19 s on 16 vCPUs (AMD EPYC)."]}}